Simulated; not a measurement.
{"formula": "Na6Mg(SO4)4", "space_group": "P2_1/c", "property": "spin–orbit splittings at the band edges", "method": {"name": "r²SCAN with spin–orbit coupling", "program": "dft", "known_error": "In our tests on 11 semiconductors with no atom heavier than tellurium, r²SCAN's split-off energies were typically 5% under the measured ones (in Carrier and Wei, arXiv:cond-mat/0403409), while its gaps are usually too narrow, and its spin splittings have had only one test against measurement (Sakano et al., arXiv:1205.3005)."}, "notes": ["The bands, and so the gap, were made self-consistent with spin–orbit coupling, with no atom moved.", "The crystal has an inversion, which with time reversal keeps every level twofold, so no band's spins are split.", "Coordinates of k are in the reciprocal axes of the conventional cell.", "The remaining notes are on the crystal's structure and ground state.", "The gap in r²SCAN is typically 20 to 30% too narrow, by our tests."], "structure": {"cell": {"a": 9.725, "b": 9.165, "c": 8.131, "beta": 113.27}, "sites": [["Na", "4e", 0.1128, 0.1354, 0.683], ["Na", "4e", 0.3129, 0.5149, 0.9652], ["Na", "4e", 0.4455, 0.6517, 0.5911], ["Mg", "2a", 0, 0, 0], ["S", "4e", 0.1411, 0.6945, 0.2225], ["S", "4e", 0.339, 0.1481, 0.1532], ["O", "4e", 0.0295, 0.685, 0.6554], ["O", "4e", 0.0988, 0.603, 0.3449], ["O", "4e", 0.135, 0.6035, 0.0697], ["O", "4e", 0.1985, 0.0953, 0.1682], ["O", "4e", 0.2918, 0.7429, 0.8159], ["O", "4e", 0.3328, 0.1911, 0.6396], ["O", "4e", 0.355, 0.0839, 0.9964], ["O", "4e", 0.4648, 0.1033, 0.3202]], "relaxed_in": "r²SCAN", "starting_structure": "a measured one from the Crystallography Open Database"}, "values": {"r²SCAN_gap_without_the_coupling_eV": 6.26, "r²SCAN_gap_with_the_coupling_eV": 6.26, "valence_top_at": "zone-boundary point k = (0.5, 0, 0)", "conduction_bottom_at": "Γ", "valence_spin_splitting_meV": 0, "valence_spin_splitting_coefficient_α_eV_Å": 0, "conduction_spin_splitting_meV": 0, "conduction_spin_splitting_coefficient_α_eV_Å": 0}, "ground_state": {"method": "r²SCAN", "program": "dft", "energy_above_hull_meV_per_atom": 0, "magnetic_order": "none"}, "notes_on_the_results": {"notes": ["Without the coupling, neither edge is a threefold level that lies clear of the other bands, so no split-off energy is given."]}, "run_times": {"this_property": ["r²SCAN+SOC single point with band energies (54 atoms, 16 k-points, with a search for the band edges over many further k-points): 50 s on 16 vCPUs (AMD EPYC)."]}}